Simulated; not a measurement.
{"formula": "CsBiS2", "space_group": "P2_1/c", "property": "phonon spectrum", "method": {"name": "harmonic phonons by finite displacements in r²SCAN+rVV10", "program": "The DFT code for the forces and phonopy 4.13 for the interpolation, with our own scripts for the force constants and sums", "known_error": "In our tests of r²SCAN on insulators without moments, the highest optical frequency at Γ, without any longitudinal shift, was typically 1.3% from the measured one (91 crystals) and the entropy at 298 K 1.2% (62), with nine in ten within about 6 and 4%, but one soft polar mode was 30% too low."}, "notes": ["The force constants are from frozen waves at 8 distinct wavevectors, on a superlattice that is at least 14 Å across.", "The LO–TO splitting is from Born charges and ε∞ found by perturbation theory with r²SCAN.", "The optical frequencies at Γ are without the shift of the longitudinal modes.", "The sums over the modes are given whether or not the crystal survives to each temperature, and leave out anharmonicity and thermal expansion.", "An instability between the calculated wavevectors could be missed, as could a weak one to a uniform strain.", "The Debye temperature is that of a Debye spectrum with the same mean frequency, and can lie far from the usual one, which rests on the sound waves.", "The dispersion's lines are in the reciprocal axes of the conventional cell, and run from Γ up to the wave that doubles the primitive cell. A point with * is interpolated, which is least sure for the lowest branches, and can make a real mode imaginary. At ζ = 0 the longitudinal modes have their shift for that direction.", "Wavevectors q are in the reciprocal axes of the conventional cell.", "The vibrations are calculated without spin–orbit coupling, which can shift them with such heavy atoms.", "The remaining notes are on the crystal's structure and ground state.", "Without spin–orbit coupling, the gap in r²SCAN+rVV10 of a compound of Pb, Bi or Po can be far wider than the real one, as it is in PbTe and Bi₂Te₃.", "With spin–orbit coupling a gap in r²SCAN+rVV10 is usually too narrow, so it needn't be nearer the real one than the gap without."], "structure": {"cell": {"a": 7.756, "b": 9.572, "c": 7.315, "beta": 101.67}, "sites": [["Cs", "4e", 0.1327, 0.0668, 0.285], ["Bi", "4e", 0.4174, 0.6657, 0.3543], ["S", "4e", 0.1903, 0.7477, 0.5376], ["S", "4e", 0.3228, 0.0888, 0.8024]], "relaxed_in": "r²SCAN+rVV10", "starting_structure": "a calculated one from the Materials Project"}, "values": {"has_imaginary_modes": false, "highest_frequency_cm-1": 326, "optical_frequencies_at_gamma_cm-1": [30, 33, 39, 43, 45, 47, 48, 50, 52, 53, 56, 59, 61, 61, 65, 65, 68, 68, 74, 77, 83, 85, 93, 94, 96, 121, 130, 140, 142, 157, 159, 164, 164, 219, 222, 225, 231, 258, 263, 277, 285, 300, 309, 317, 321], "highest_longitudinal_frequency_at_gamma_cm-1": 326, "frequencies_at_zone_boundary_cm-1": {"q = (0, 1/2, 0)": [21, 21, 30, 30, 37, 37, 43, 43, 48, 48, 50, 50, 53, 53, 58, 58, 61, 61, 62, 62, 70, 70, 86, 86, 89, 89, 96, 96, 132, 132, 147, 147, 161, 161, 162, 162, 222, 222, 229, 229, 268, 268, 292, 292, 313, 313, 318, 318], "q = (1/2, 1/2, 1/2)": [22, 22, 37, 37, 40, 40, 44, 44, 46, 46, 51, 51, 51, 51, 60, 60, 63, 63, 67, 67, 70, 70, 84, 84, 89, 89, 95, 95, 133, 133, 144, 144, 155, 155, 157, 157, 228, 228, 238, 238, 273, 273, 274, 274, 311, 311, 314, 314], "q = (0, 0, 1/2)": [24, 24, 32, 32, 38, 38, 41, 41, 46, 46, 51, 51, 54, 54, 58, 58, 62, 62, 65, 65, 68, 68, 85, 85, 94, 94, 101, 101, 138, 138, 143, 143, 154, 154, 164, 164, 225, 225, 245, 245, 262, 262, 283, 283, 305, 305, 318, 318], "q = (1/2, 0, 0)": [24, 25, 29, 30, 35, 41, 42, 43, 46, 48, 50, 51, 52, 55, 56, 57, 58, 62, 65, 68, 72, 74, 81, 84, 87, 90, 95, 98, 122, 131, 141, 145, 157, 158, 163, 184, 219, 221, 226, 231, 262, 263, 278, 285, 304, 308, 316, 323], "q = (0, 1/2, 1/2)": [26, 26, 32, 32, 38, 38, 44, 44, 46, 46, 50, 50, 52, 52, 60, 60, 66, 66, 69, 69, 69, 69, 83, 83, 89, 89, 95, 95, 135, 135, 141, 141, 158, 158, 159, 159, 224, 224, 241, 241, 270, 270, 281, 281, 312, 312, 313, 313], "q = (1/2, 1/2, 0)": [27, 27, 31, 31, 37, 37, 45, 45, 48, 48, 49, 49, 55, 55, 56, 56, 58, 58, 63, 63, 72, 72, 86, 86, 90, 90, 96, 96, 132, 132, 142, 142, 157, 157, 175, 175, 220, 220, 229, 229, 269, 269, 281, 281, 312, 312, 316, 316], "q = (1/2, 0, 1/2)": [29, 29, 36, 36, 38, 38, 39, 39, 44, 44, 54, 54, 56, 56, 56, 56, 62, 62, 65, 65, 66, 66, 81, 81, 95, 95, 102, 102, 134, 134, 141, 141, 151, 151, 163, 163, 227, 227, 240, 240, 265, 265, 276, 276, 307, 307, 318, 318]}, "dispersion_cm-1": {"(ζ, 0, 0)": {"ζ = 0": [0, 0, 0, 30, 36, 39, 43, 45, 47, 48, 50, 53, 53, 56, 59, 61, 65, 65, 65, 68, 68, 74, 83, 85, 86, 93, 94, 96, 121, 130, 140, 142, 157, 159, 164, 186, 220, 222, 225, 231, 258, 263, 277, 294, 300, 309, 317, 324], "ζ = 1/4*": [14, 15, 24, 33, 35, 35, 43, 43, 47, 48, 50, 52, 53, 56, 58, 60, 61, 63, 66, 67, 71, 74, 82, 84, 85, 92, 94, 97, 122, 130, 141, 144, 157, 158, 164, 185, 219, 222, 226, 231, 260, 263, 278, 289, 302, 309, 316, 324], "ζ = 1/2": [24, 25, 29, 30, 35, 41, 42, 43, 46, 48, 50, 51, 52, 55, 56, 57, 58, 62, 65, 68, 72, 74, 81, 84, 87, 90, 95, 98, 122, 131, 141, 145, 157, 158, 163, 184, 219, 221, 226, 231, 262, 263, 278, 285, 304, 308, 316, 323]}, "(0, ζ, 0)": {"ζ = 0": [0, 0, 0, 30, 33, 39, 44, 45, 48, 48, 50, 52, 54, 56, 59, 61, 62, 65, 66, 68, 68, 74, 77, 83, 85, 93, 96, 103, 121, 140, 142, 153, 157, 160, 164, 164, 219, 225, 227, 231, 258, 277, 285, 300, 309, 315, 317, 321], "ζ = 1/4*": [11, 15, 25, 28, 31, 40, 43, 44, 47, 47, 49, 52, 53, 55, 58, 60, 60, 62, 64, 67, 69, 74, 79, 84, 88, 92, 95, 100, 125, 137, 144, 152, 158, 160, 163, 164, 220, 224, 228, 230, 261, 275, 287, 297, 310, 316, 316, 320], "ζ = 1/2": [21, 21, 30, 30, 37, 37, 43, 43, 48, 48, 50, 50, 53, 53, 58, 58, 61, 61, 62, 62, 70, 70, 86, 86, 89, 89, 96, 96, 132, 132, 147, 147, 161, 161, 162, 162, 222, 222, 229, 229, 268, 268, 292, 292, 313, 313, 318, 318]}, "(0, 0, ζ)": {"ζ = 0": [0, 0, 0, 30, 33, 39, 43, 45, 47, 48, 50, 53, 55, 56, 59, 61, 62, 65, 65, 68, 68, 74, 77, 85, 93, 94, 95, 96, 121, 130, 142, 144, 157, 159, 164, 194, 222, 225, 231, 257, 258, 263, 277, 297, 300, 309, 317, 321], "ζ = 1/4*": [12, 17, 29, 33, 36, 36, 42, 43, 44, 48, 51, 51, 52, 54, 57, 60, 61, 63, 67, 68, 68, 70, 80, 86, 92, 94, 98, 99, 129, 133, 142, 143, 158, 158, 161, 183, 222, 222, 235, 256, 259, 265, 275, 294, 300, 309, 316, 320], "ζ = 1/2": [24, 24, 32, 32, 38, 38, 41, 41, 46, 46, 51, 51, 54, 54, 58, 58, 62, 62, 65, 65, 68, 68, 85, 85, 94, 94, 101, 101, 138, 138, 143, 143, 154, 154, 164, 164, 225, 225, 245, 245, 262, 262, 283, 283, 305, 305, 318, 318]}}, "density_of_states": {"bin_width_cm-1": 20, "percent_of_modes": [1, 11, 21, 13, 11, 1, 4, 8, 4, 0, 0, 7, 1, 6, 2, 8, 1]}, "mean_frequency_cm-1": 127, "mean_frequency_by_element_cm-1": {"Cs": 55, "Bi": 80, "S": 186}, "debye_temperature_of_the_mean_frequency_K": 243, "widest_gap_cm-1": 19, "branch_groups": [{"branches": 28, "range_cm-1": [0, 103], "kinetic_energy_percent": {"Cs": 42, "Bi": 37, "S": 21}}, {"branches": 8, "range_cm-1": [121, 200], "kinetic_energy_percent": {"S": 92}}, {"branches": 12, "range_cm-1": [219, 326], "kinetic_energy_percent": {"S": 91}}], "zero_point_energy_meV_per_atom": 23.6, "vibrational_free_energy_meV_per_atom": {"50 K": 21, "100 K": 13, "200 K": -17, "298 K": -58, "600 K": -228, "1000 K": -513}, "vibrational_entropy_J_per_K_mol_atoms": {"50 K": 10.3, "100 K": 21.2, "200 K": 35.6, "298 K": 44.9, "600 K": 61.9, "1000 K": 74.6}, "isochoric_heat_capacity_J_per_K_mol_atoms": {"50 K": 12.7, "100 K": 18.5, "200 K": 22.7, "298 K": 23.8, "600 K": 24.7, "1000 K": 24.8}, "isochoric_specific_heat_at_298_K_J_per_g_K": 0.235, "mean_on_site_force_constant_N_per_m": {"Cs": 27, "Bi": 138, "S": 80}, "rms_displacement_along_one_axis_at_298_K_Å": {"Cs": 0.173, "Bi": 0.144, "S": 0.173}, "rms_displacement_along_one_axis_at_0_K_Å": {"Cs": 0.051, "Bi": 0.04, "S": 0.065}, "rms_displacement_by_axis_at_298_K_Å": {"Cs": {"a": 0.175, "b": 0.155, "c": 0.19}, "Bi": {"a": 0.149, "b": 0.144, "c": 0.144}, "S": {"a": 0.2, "b": 0.151, "c": 0.183}}}, "ground_state": {"method": "r²SCAN+rVV10", "program": "dft", "energy_above_hull_meV_per_atom": 30, "magnetic_order": "none"}, "notes_on_the_results": {"notes": ["The zone's boundary is listed only where a wave doubles the cell. The softest mode there has 52% of its kinetic energy on Bi, 35% on Cs and 13% on S.", "The remaining notes are on the crystal's structure and ground state.", "The crystal lies 30 meV per atom above another structure of this formula, one built by analogy with a form of RbBiS₂, in space group R-3m."]}, "run_times": {"this_property": ["r²SCAN+rVV10 single point, 109 runs: from 9 s (16 atoms, 48 k-points) to 58 s (32 atoms, 24 k-points) on 16 vCPUs, summing to 59 min.", "r²SCAN DFPT permittivity and Born charges with their ground state (16 atoms, 36 k-points, further k-points of its own for the field's response): 40 s on 16 vCPUs (AMD EPYC).", "phonopy, phonon spectrum and thermal properties from given force constants (16 atoms): 5 s on 4 vCPUs (Intel Xeon).", "phonopy, phonon density of states from given force constants (16 atoms): 2 s on 4 vCPUs (Intel Xeon).", "phonopy, phonon dispersion from given force constants (16 atoms): 1 s on 4 vCPUs (Intel Xeon).", "Together these used 16 vCPU-hours."]}}